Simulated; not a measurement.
{"formula": "Tb2SiO4Se", "space_group": "Pbcm", "property": "Bader charges", "method": {"name": "r²SCAN, with Bader's analysis of the density", "program": "our DFT code", "known_error": "In our tests on ten compounds of lanthanides with 4f in the core, our DFT code's charge on the lanthanide was 0.03 to 0.08 e higher than VASP's, and no other element's differed by more."}, "notes": ["A Bader charge is not an oxidation state: in a salt it's usually smaller, and in an alloy it also counts how the atoms share the space.", "Our own script averages the atoms' charges, and gives any maximum of the density on a bond between two like atoms of a non-metal or metalloid to those atoms.", "The remaining notes are on the crystal's structure and ground state.", "Tb is calculated as trivalent, with its 4f electrons held in the core, so their moment and levels are left out. Its PAW file is pslibrary's, regenerated with an added f projector that was set by agreement with VASP.", "Tb's filled 4f level can really lie above the anions' bands, and narrow the gap greatly.", "The gap in r²SCAN is usually too narrow, unless a real 4f level lies inside it."], "structure": {"cell": {"a": 6.026, "b": 6.965, "c": 10.8}, "sites": [["Tb", "4c", 0.1079, 0.25, 0], ["Tb", "4d", 0.3691, 0.5302, 0.25], ["Si", "4c", 0.6122, 0.25, 0], ["O", "8e", 0.2254, 0.57, 0.0321], ["O", "8e", 0.4465, 0.239, 0.62], ["Se", "4d", 0.0763, 0.8773, 0.25]], "relaxed_in": "r²SCAN", "starting_structure": "a measured one from the Crystallography Open Database"}, "values": {"mean_charges_e": {"Tb": 2.17, "Si": 3.3, "O": -1.59, "Se": -1.27}, "mean_basin_volumes_Å3": {"Tb": 14.2, "Si": 2.7, "O": 13.0, "Se": 30.0}}, "ground_state": {"method": "r²SCAN", "program": "our DFT code", "energy_above_hull_meV_per_atom": 0, "magnetic_order_without_4f_moments": "none"}, "run_times": {"this_property": ["Our DFT code, r²SCAN single point with Bader charges (32 atoms, 90 k-points): 29 s on 16 vCPUs (AMD EPYC)."]}}